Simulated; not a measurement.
{"formula": "CsYTe3O8", "space_group": "R-3", "property": "spin–orbit splittings at the band edges", "method": {"name": "r²SCAN with spin–orbit coupling", "program": "dft", "known_error": "In our tests on 11 semiconductors with no atom heavier than tellurium, r²SCAN's split-off energies were typically 5% under the measured ones (in Carrier and Wei, arXiv:cond-mat/0403409), while its gaps are usually too narrow, and its spin splittings have had only one test against measurement (Sakano et al., arXiv:1205.3005)."}, "notes": ["The bands, and so the gap, were made self-consistent with spin–orbit coupling, with no atom moved.", "The crystal has an inversion, which with time reversal keeps every level twofold, so no band's spins are split.", "Coordinates of k are in the reciprocal axes of the conventional cell.", "The remaining notes are on the crystal's structure and ground state.", "The gap in r²SCAN is typically 20 to 30% too narrow, by our tests."], "values": {"r²SCAN_gap_without_the_coupling_eV": 3.85, "r²SCAN_gap_with_the_coupling_eV": 3.81, "valence_top_at": "near k = (0.01, 0.39, 0.54)", "conduction_bottom_at": "Γ", "valence_spin_splitting_meV": 0, "valence_spin_splitting_coefficient_α_eV_Å": 0, "conduction_spin_splitting_meV": 0, "conduction_spin_splitting_coefficient_α_eV_Å": 0}, "structure": {"cell": {"a": 7.341, "c": 29.149}, "sites": [["Cs", "6c", 0, 0, 0.1422], ["Y", "3a", 0, 0, 0], ["Y", "3b", 0, 0, 0.5], ["Te", "18f", 0.0011, 0.4972, 0.9402], ["O", "6c", 0, 0, 0.261], ["O", "6c", 0, 0, 0.383], ["O", "18f", 0.0062, 0.2486, 0.9515], ["O", "18f", 0.0413, 0.5244, 0.1227]], "relaxed_in": "r²SCAN", "starting_structure": "a measured one from the Crystallography Open Database"}, "ground_state": {"method": "r²SCAN", "program": "dft", "energy_above_hull_meV_per_atom": 0, "magnetic_order": "none"}, "notes_on_the_results": {"notes": ["Without the coupling, neither edge is a threefold level that lies clear of the other bands, so no split-off energy is given."]}, "run_times": {"this_property": ["r²SCAN+SOC single point with band energies (26 atoms, 25 k-points, with a search for the band edges over many further k-points): 26 s on 16 vCPUs (AMD EPYC)."]}}